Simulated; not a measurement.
{"step": "RuCp2* + O* → Ru(cyclo[CCHCHCHCH])(Cp)* + OH*", "abbreviations": {"Cp": "cyclopentadienyl, C5H5"}, "face": "Ru(10-11)", "about": "Part of a network of reactions for the thermal atomic layer deposition of Ru on itself. The slab was cut from the crystal at rev-vdW-DF2's lattice (a = 2.711, c = 4.276 Å), and is 6.5 Å thick, with its lowest 50% of atoms held. In rev-vdW-DF2 its surface energy is 10% above that of the lowest face that was tried, (0001). In rev-vdW-DF2's tests of this slab with Cl, CO and an adatom, a finer k-mesh than the energies' moved an energy of adsorption by up to 0.02 eV (1.0%), a wider cell (where the site was the same) by 0.008 eV (0.4%), and more held layers by 0.09 eV (4.8%), where the percentages are of those energies' mean size.", "method": "Plane-wave PAW DFT in our DFT code. rev-vdW-DF2 made the structures and vibrations, from starts that learned potentials proposed, and r²SCAN+rVV10, optB88-vdW and RPBE are single points on those structures. optB88-vdW is close kin to rev-vdW-DF2, so their agreement shows little, and RPBE has no dispersion, so it binds large fragments too weakly. A star marks what is adsorbed. Each fragment is alone in its cell on a clean face, where a film that grows is crowded and rough. Energies are electronic, with no zero-point energy unless they say so. The slab is Ru96, with its lowest 48 atoms held, in a cell of 1.59 nm² by 25 Å, with a dipole correction. Its k-mesh is 2×2 shifted for structures and 2×2 shifted for energies, which are extrapolated from a Gaussian smearing of 0.2 eV. Each energy had a search for lower electronic states. rev-vdW-DF2's also tested for a magnet, and the other methods have spin only where it found one. Wavenumbers are with the slab held still, so by the reduced mass the stretch of a bond to one of its atoms is too low, by up to about half where that atom is much the lighter. Reactants and products are each at their lowest found, and apart, from runs that aren't among those timed here. For a metal complex that any cycle doses, a whole silane, H2, O2, O3 and N2O, that is only among the forms in which it lands from the gas. Atoms count as bonded within 1.22 times the sum of their covalent radii plus 0.1 Å, and hollows of different stacking aren't told apart.", "search": "The learned potential PET-MAD began 18 scans and 40 guesses with the bonds half made, and refined the lowest, which it also tried at 24 other places. Another learned potential climbed from 32 copies of the lowest tops. DFT tried 4 of the lowest paths, and a lower one may exist. Moves between sites and conformers are taken to be faster than the step. One calculator jumped between all these structures, which is the likely cause of any warning on its trajectory's energy.", "known_errors": ["Against 15 barriers of small molecules on Ru, Rh, Ir and NiAl, derived from measurements (three are those of functionals that match molecular beams, one of them RPBE), the mean absolute error was 0.41 eV (46% of the mean size) in rev-vdW-DF2, 0.50 (55%) in r²SCAN+rVV10, 0.35 (39%) in optB88-vdW and 0.16 (18%) in RPBE. On average rev-vdW-DF2 put the 7 from the gas 0.56 eV (77%) too low, the 5 splittings on the surface 0.29 eV (31%) too low and the 3 recombinations 0.28 eV (22%) too high. In rev-vdW-DF2, 29 differences between them of over 0.2 eV (0.87 on average) were 58% off, and 86% had the right sign. So rev-vdW-DF2 missed our pass mark (0.2 eV and 25%, with differences under 50% off and 85% right in sign). RPBE met it. Trends between faces are barely tested. No measured case had a halogen, a precursor or a large ligand, or was on Mo or a silicide.", "In all 26 whole reactions that were checked against tabulated enthalpies (of metal halides, carbonyls and RuO₄), all four methods put the way from the gaseous precursor to the film too far uphill, by a mean 1.6 to 1.9 eV a molecule (47% to 57% of the mean size). Their spread doesn't show this error, and how it's shared among the steps is unknown.", "A random 162 steps were searched again on PET-MAD alone, about three times as hard and from another seed. In rev-vdW-DF2 its top was over 0.1 eV lower (about 14% of a typical barrier) in 24, and that much higher in 11. Only 10 of the lower ones were converged saddles that lead to the products, and those were at most 0.5 eV lower.", "As a test of the program alone, VASP made r²SCAN+rVV10 single points on the same structures for 1099 steps of smaller fragments without spin. Its barriers differed from our DFT code's by a mean 0.004 eV (0.6% of their mean size), and by at most 0.03."], "outcome": "The top is a saddle that was converged on DFT's forces, with a negative curvature along its mode. DFT relaxations from its two sides gave the structures before and after it. Those could stop at 0.05 eV/Å, so either may be a shelf and no true minimum.", "top_above_the_reactants_eV": {"rev-vdW-DF2": 1.05, "r²SCAN+rVV10": 1.08, "optB88-vdW": 1.12, "RPBE": 1.25, "range": "0.20 eV, 18% of their mean size (0.07 eV without RPBE)"}, "reaction_energy_eV": {"rev-vdW-DF2": -2.41, "r²SCAN+rVV10": -2.58, "optB88-vdW": -2.37, "RPBE": -1.64, "range": "0.94 eV, 42% of their mean size (0.21 eV without RPBE)", "signs": "agree"}, "rates": {"about": "By transition-state theory, at kT/h over the highest in free energy of the top and the two sides, with no tunnelling, diffusion or count of equivalent paths. Where two fragments meet, a constant is per site, and is to be multiplied by both coverages. The adsorbate's atoms vibrate harmonically on a rigid slab, with imaginary modes and those under 50 cm⁻¹ raised to that, which understates the entropy of what is loosely bound.", "°C": [200, 300, 400], "forward": {"rev-vdW-DF2_zero_point_change_to_the_top_eV": -0.17, "rev-vdW-DF2_prefactor_over_the_top_at_300_°C_per_s": "3.4e+12", "log10_rate_constant_per_s": {"rev-vdW-DF2": [3.1, 4.8, 6.0], "r²SCAN+rVV10": [2.7, 4.5, 5.7], "optB88-vdW": [2.4, 4.2, 5.5], "RPBE": [1.0, 3.0, 4.5], "range": [2.1, 1.8, 1.5], "range_without_RPBE": [0.7, 0.6, 0.5]}}, "backward": {"rev-vdW-DF2_zero_point_change_to_the_top_eV": -0.16, "rev-vdW-DF2_prefactor_over_the_top_at_300_°C_per_s": "3.7e+12", "log10_rate_constant_per_s": {"rev-vdW-DF2": [-22.5, -16.4, -12.1], "r²SCAN+rVV10": [-24.7, -18.2, -13.7], "optB88-vdW": [-22.8, -16.7, -12.3], "RPBE": [-16.5, -11.4, -7.9], "range": [8.2, 6.8, 5.8], "range_without_RPBE": [2.2, 1.8, 1.6]}}}, "in_rev-vdW-DF2": {"apart": {"RuCp2*": "C to 1 Ru (×5)", "O*": "O to 3 Ru", "Ru(cyclo[CCHCHCHCH])(Cp)*": "Ru to 4 Ru; C to 1 Ru (×4)", "OH*": "O to 3 Ru"}, "along_the_path": {"before": {"eV_against_the_top_on_the_structures_mesh": -1.09, "parting_C14–H15_Å": 1.09, "forming_H15–O22_Å": 3.02, "bonded": "C to 1 Ru (×5); O to 3 Ru"}, "top": {"eV_against_the_top_on_the_structures_mesh": 0.0, "parting_C14–H15_Å": 1.44, "forming_H15–O22_Å": 1.28, "bonded": "C to 2 Ru (×2); H to 1 Ru; C to 1 Ru (×2); O to 3 Ru"}, "after": {"eV_against_the_top_on_the_structures_mesh": -0.62, "parting_C14–H15_Å": 2.46, "forming_H15–O22_Å": 1.0, "bonded": "C to 2 Ru (×2); H to 1 Ru; C to 1 Ru; O to 3 Ru"}}, "at_the_top": {"bonds_to_the_slab_Å": {"C12–Ru(s)": [2.27, 2.32], "H13–Ru(s)": [1.96], "C14–Ru(s)": [2.19, 2.31], "C16–Ru(s)": [2.39], "C20–Ru(s)": [2.48], "O22–Ru(s)": [2.08, 2.09, 2.16]}, "own_bonds_Å": {"Ru1–C2": 2.18, "Ru1–C4": 2.18, "C2–C4": 1.43, "Ru1–C6": 2.19, "C4–C6": 1.44, "Ru1–C8": 2.19, "C6–C8": 1.43, "Ru1–C10": 2.18, "C2–C10": 1.43, "C8–C10": 1.44, "Ru1–C12": 2.23, "C12–H13": 1.15, "Ru1–C14": 2.19, "C12–C14": 1.49, "Ru1–C16": 2.19, "C14–C16": 1.5, "Ru1–C18": 2.18, "C16–C18": 1.44, "Ru1–C20": 2.24, "C12–C20": 1.48, "C18–C20": 1.44}, "bader_charge_e": -0.87, "bader_charges_e": {"Ru1": 0.66, "C2": -0.1, "C4": -0.1, "C6": -0.09, "C8": -0.1, "C10": -0.1, "C12": -0.29, "C14": -0.43, "C16": -0.19, "C18": -0.09, "C20": -0.16, "O22": -0.96}, "work_function_eV": {"clean": 5.2, "with_it": 4.06}, "d_band_centre_of_the_bonded_atoms_when_clean_eV": -1.37, "largest_move_of_a_slab_atom_Å": 0.09, "wavenumbers_cm-1": "1514i 39 40 49 86 96 127 160 209 223 286 304 353 360 379 403 421 431 490 501 535 578 580 750 762 771 786 809 811 815 817 824 837 839 883 888 913 953 988 991 1015 1019 1038 1042 1046 1057 1098 1168 1196 1236 1241 1317 1325 1340 1344 1397 1399 2387 3117 3129 3131 3133 3142 3143 3145 3154", "structure_Å": "Ru1 0.00 0.00 3.67; C2 -0.07 -0.17 5.84; H3 -0.87 0.23 6.45; C4 1.13 0.51 5.46; H5 1.40 1.53 5.73; C6 1.92 -0.38 4.65; H7 2.87 -0.15 4.19; C8 1.20 -1.62 4.54; H9 1.53 -2.49 3.97; C10 -0.03 -1.49 5.26; H11 -0.80 -2.25 5.36; C12 -0.81 -0.47 1.64; H13 -0.47 -1.58 1.68; C14 0.21 0.62 1.58; H15 1.53 0.10 1.80; C16 -0.37 1.74 2.39; H17 0.15 2.66 2.65; C18 -1.61 1.30 2.98; H19 -2.25 1.90 3.61; C20 -1.92 -0.02 2.50; H21 -2.74 -0.64 2.86; O22 2.59 -0.51 1.40; Ru(s) -0.30 -1.70 -0.26; Ru(s) -2.36 0.04 0.06; Ru(s) 1.48 0.44 -0.19; Ru(s) -0.57 2.17 0.04; Ru(s) 4.07 0.06 0.03; Ru(s) 2.34 -2.07 0.05"}}, "notes": ["RuCp2* is taken as it lands from the gas, with no full bond from its Ru to the slab. A form with one may be much lower, and may be the one in which it lands on another face.", "Whatever has over nine atoms other than H is in a wider cell than the rest. Each energy is taken against its own cell's clean slab."], "doubts": ["Some of these results are doubtful; see the notes after them."], "notes_on_the_results": {"doubts": ["Ru(cyclo[CCHCHCHCH])(Cp)* has a ring that lies on the slab, and holds its Ru by only one carbon, so it's well on the way to splitting."]}, "run_times": ["a search for a fragment's poses with the learned potential PET-MAD (117 atoms): 1,243 s on 16 vCPUs (AMD EPYC).", "a search for a step's saddles with the learned potential PET-MAD (118 atoms): 1,339 s on 16 vCPUs (AMD EPYC).", "rev-vdW-DF2 search for a saddle and its ends in our DFT code, with the learned potential PET-MAD choosing the steps, 2 runs (118 atoms): 1,345 to 3,434 s each on 16 vCPUs (AMD EPYC, Intel Xeon).", "rev-vdW-DF2 relaxation of a slab in our DFT code (96 atoms): 107 s on 16 vCPUs (Intel Xeon).", "rev-vdW-DF2 single point on a slab in our DFT code, with a search for lower electronic states, 3 runs (96 to 118 atoms): 45 to 682 s each on 16 vCPUs (AMD EPYC, Intel Xeon).", "r²SCAN+rVV10 single point on a slab in our DFT code, with a search for lower electronic states, 2 runs (96 to 118 atoms): 422 to 773 s each on 16 vCPUs (Intel Xeon).", "optB88-vdW single point on a slab in our DFT code, with a search for lower electronic states, 2 runs (96 to 118 atoms): 58 to 241 s each on 16 vCPUs (AMD EPYC, Intel Xeon).", "RPBE single point on a slab in our DFT code, with a search for lower electronic states, 2 runs (96 to 118 atoms): 39 to 67 s each on 16 vCPUs (AMD EPYC, Intel Xeon).", "searches for saddles and their ends with a learned potential, and not DFT (118 atoms): 25 s on one shared H100.", "rev-vdW-DF2 force constants of an adsorbate by finite differences in our DFT code, 4 runs (118 atoms): 927 to 4,421 s each on 16 vCPUs (AMD EPYC, Intel Xeon)."]}